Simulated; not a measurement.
{"formula": "WPtCu", "space_group": "P4/nmm", "property": "optical response and colour of a metal", "method": {"name": "r²SCAN", "program": "dft", "known_error": "In our tests on 21 metals, its reflectance near 633 nm missed the measured one by 4 percentage points in the median, but by 19 to 28 in copper, TiN and AuAl₂, and in an earlier test by 38 in VN."}, "notes": ["The spectrum is that of independent particles, without local fields or spin–orbit coupling. The free electrons' damping isn't calculated, but taken as 0.1 eV. The transitions between bands are smeared by 0.1 eV, and their lifetimes, which would smooth peaks and dips, are left out.", "A reflectance is a flat surface's at normal incidence, and the colour is that of its mirror reflection in daylight. They and ε are means over polarisations. The film is free-standing and has that mean ε, and the sunlight is AM1.5G. The sphere is far smaller than the wavelength, and a value for a range is a mean over photon energy.", "r²SCAN puts the filled d bands of Cu too high, so any transitions from them begin too low, in a true metal by some tenths of an eV.", "The lowest plasmon is taken as the first energy at which ε₁ rises through zero with an ε₂ under 2, or under 5 if that zero is sharp."], "structure": {"origin_choice": 2, "cell": {"a": 2.756, "c": 11.207}, "sites": [["W", "2c", 0.25, 0.25, 0.097], ["Pt", "2c", 0.25, 0.25, 0.7329], ["Cu", "2c", 0.25, 0.25, 0.4321]], "relaxed_in": "r²SCAN", "starting_structure": "a calculated one from the Alexandria database"}, "values": {"unscreened_plasma_energy_of_free_electrons_eV": 5.19, "least_unscreened_plasma_energy_over_polarisations_eV": 3.64, "polarisation_of_plasmon_and_onset": "across c", "lowest_plasmon_eV": null, "interband_onset_eV": null, "reflectance_percent": {"450 nm": 60, "550 nm": 63, "633 nm": 65, "650 nm": 65}, "permittivity_at_633_nm": {"ε1": -2.4, "ε2": 35}, "interband_ε2": {"0.5 eV": 37, "0.75 eV": 45, "1 eV": 54, "1.25 eV": 45, "1.5 eV": 38, "2 eV": 35, "3 eV": 18, "5 eV": 9.5}, "plasmonic_quality_−ε1/ε2_at_633_nm": 0.07, "colour_CIELAB": {"L*": 83, "a*": 1, "b*": 3, "C*": 3}, "sunlight_absorbed_by_an_opaque_piece_percent": 36, "daylight_through_a_10_nm_film_percent": 14, "width_of_hyperbolic_range_eV": 0.0, "absorption_of_a_small_sphere_in_water_um2_per_um3": {"400 to 700 nm": 11, "700 to 1350 nm": 3.3}, "mean_interband_ε2_from_800_to_2500_nm": 45}, "ground_state": {"method": "r²SCAN", "program": "dft", "energy_above_hull_meV_per_atom": 34, "magnetic_order": "none"}, "notes_on_the_results": {"notes": ["The free electrons' plasma energy is 5.19 eV (5.8 across c and 3.6 along c). The plasmon is given for light polarised across c, where the crystal conducts best. That polarisation's ε₁ first rises through zero at 0.85 eV, but with an ε₂ of 37 that is too damped to count as a plasmon. That polarisation has no plasmon up to 24 eV.", "Up to 8 eV, the mean ε₂ of the transitions between bands has a local peak of 54 at 1.0 eV. For light polarised across c, the ε₂ of the transitions between bands is already over 1 at 0.3 eV, the lowest energy that is looked at, so no onset is given.", "At 633 nm, by axis, ε is 3.4 + 39i across c and −14 + 27i along c. Depending on the polarisation, it reflects 63% across c and 69% along c, a contrast of 6 points.", "The absorption of a small sphere of it in water has no strong, clear peak between 0.5 and 5 eV, but rises to 55 μm² per μm³ by 5 eV. The sphere's plasmon needs ε₁ near −3.5 and a small ε₂.", "From 1.03 eV to 2.01 eV, ε₁ is negative for one polarisation and positive for another, and that is the widest of several such stretches. But to count as hyperbolic it has to be larger in size than ε₂ in both, and no such range is 0.05 eV wide. Within that stretch it comes nearest at 1.17 eV, where ε is 7.7 + 41i across c and −13 + 68i along c."]}, "run_times": {"this_property": ["r²SCAN single point with independent-particle optics (6 atoms, 676 k-points, 338-point k-mesh for the optics, 99 bands, k·p interpolation between the k-points): 76 s on 4 vCPUs (AMD EPYC)."]}}